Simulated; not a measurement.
{"formula": "Ba2Hf3O8", "space_group": "C2/m", "property": "point defect", "of": {"defect": "V on Hf's site", "site": ["Hf", "4h", 0, 0.2616, 0.5]}, "method": {"name": "HSE06 supercell at one k-point, with the atoms held where r²SCAN left them after a search in PBEsol, and corrected for its size", "program": "VASP 6.6.1, with our DFT code for the band gap and the permittivities, and pydefect 0.10.1 for the correction", "known_error": "Twelve levels of V to Ni in five semiconductors, none an oxide or halide, lay 0.2 eV too near the valence band on average and up to 0.75."}, "notes": ["Where V has a partly filled d or f shell, its levels are less sure, since its structures and spins come from semilocal functionals, and a hybrid too can misplace such a shell.", "Only the nearest neighbours are listed, so longer bonds may be left out.", "The remaining notes are on the crystal's structure and ground state.", "The gap in r²SCAN is typically 20 to 30% too narrow, by our tests."], "caution": "Some of these results are doubtful; see the notes after them.", "values": {"host_band_gap_eV": 5.7, "stable_charges": [1, 0, -1, -2], "transition_levels": [{"charges": "+1/0", "above_valence_band_eV": 2.39, "below_conduction_band_eV": 3.31}, {"charges": "0/-1", "above_valence_band_eV": 3.39, "below_conduction_band_eV": 2.32}, {"charges": "-1/-2", "above_valence_band_eV": 4.56, "below_conduction_band_eV": 1.14}]}, "structure": {"cell": {"a": 12.556, "b": 6.561, "c": 5.521, "beta": 110.33}, "sites": [["Ba", "4i", 0.2811, 0, 0.8343], ["Hf", "2a", 0, 0, 0], ["Hf", "4h", 0, 0.2616, 0.5], ["O", "4i", 0.0907, 0, 0.402], ["O", "4i", 0.3995, 0, 0.5268], ["O", "8j", 0.0947, 0.2153, 0.8855]], "relaxed_in": "r²SCAN", "starting_structure": "a calculated one from the Alexandria database"}, "ground_state": {"method": "r²SCAN", "program": "our DFT code", "energy_above_hull_meV_per_atom": 104, "magnetic_order": "none"}, "notes_on_the_results": {"notes": ["Charges from +1 to −3 were calculated, in a supercell of 65 atoms whose images lie 10.2 Å apart. There, at one mean-value k-point, away from Γ, VASP relaxed 28 defect structures with PBEsol, and then, with r²SCAN, the best at each charge that the defect held. A relaxation stops, often at its first step in the second functional, once it is predicted to gain under 4 meV more in the first or 8 meV in the second, and that gain is counted. One that runs out of steps may have up to 50 meV left. The size correction (after Kumagai and Oba) uses a static permittivity of 11.3 to 19.7 by axis. Of two sites it is on the one that is lowest at a charge of +1, by 0.45 eV in PBEsol. Its other charges were started only there, and on another site its levels may differ.", "VASP then ran HSE06 on five of the defect's structures and on the perfect cell, with the atoms held. Those are the states that were stable in r²SCAN or might become so, with any other spin that lay lowest in PBEsol but that neither of the two could hold, and the hybrid hasn't tested any other charge. The valence-band top is the perfect cell's highest level, moved by r²SCAN's step from its k-point to the true top, and the gap of 5.7 eV is HSE06's by our DFT code. These values leave out spin–orbit coupling, which hardly changes the ground state's gap.", "As the Fermi level rises through the gap, the defect's charge goes from +1 to 0, then −1, then −2. (+1/0) lies 2.39 eV above the valence-band top and 3.31 eV below the conduction-band bottom. (0/−1) lies 3.39 eV above the valence-band top and 2.32 eV below the conduction-band bottom. (−1/−2) lies 4.56 eV above the valence-band top and 1.14 eV below the conduction-band bottom.", "Counting from the valence-band top, the study from r²SCAN's energies, in the same gap, has (+1/0) at 2.77 eV; (0/−1) at 3.66 eV; (−1/−2) at 4.59 eV.", "At a charge of +1, it has 4 O at 1.73 Å, where Hf had 6 O at 2.05 to 2.23 Å (of which 2 O are now 3.24 to 3.36 Å away), and lies 0.5 Å off the site, and 2 O atoms have moved 0.6 to 0.7 Å away from the defect's site. At a charge of 0, with one unpaired electron and 89% of the atoms' spin on one V, it has 4 O at 1.79 to 1.85 Å, where Hf had 6 O at 2.05 to 2.23 Å (of which 2 O are now 2.99 to 3.07 Å away), and lies 0.4 Å off the site. At a charge of −1, with two unpaired electrons and 98% of the atoms' spin on one V, it has 5 O at 1.97 to 2.35 Å, where Hf had 6 O at 2.05 to 2.23 Å (of which 1 O is now 2.48 Å away). At a charge of −2, with three unpaired electrons and 97% of the atoms' spin on one V, it has 6 O at 2.14 to 2.32 Å, where Hf had 6 O at 2.05 to 2.23 Å.", "In HSE06 some of the charge is in a band at a charge of −3, so that state is left out.", "HSE06 often makes so wide a gap too narrow, by a few tenths of an eV or, in the widest, by over 2 eV, so levels may lie further from one edge or both than is given, and one just inside the true gap may be missed."]}, "run_times": {"this_property": ["Our DFT code, r²SCAN single point (13 atoms, 48 k-points): 9 s on 4 vCPUs (Intel Xeon Platinum 8375C).", "Our DFT code, HSE06 single point with band energies (13 atoms, 30 k-points, bands at 5 k-points): 1.7 min on 16 vCPUs (Intel Xeon).", "Our DFT code, r²SCAN single point with band energies (13 atoms, 100 k-points, bands at 4 k-points): 18 s on 4 vCPUs (Intel Xeon).", "Our DFT code, r²SCAN DFPT Γ-point phonons, permittivity and Born charges with their ground state (13 atoms, 48 k-points, further k-points of its own for the field's response): 4 s on one H100 GPU.", "pydefect, finite-size charge corrections, 33 runs: 2 to 4 s each on 4 vCPUs, summing to 84 s.", "Its runs, timed or not, include those on the perfect crystal, and the semilocal search for the defect's structures."]}}